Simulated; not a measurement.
{"formula": "ZrTi3Nb", "space_group": "C2/m", "property": "relaxed structure and formation energy", "method": {"name": "r²SCAN", "program": "dft", "known_error": "On alloys and other crystals with few anions or none in our tests, it missed measured formation enthalpies by 0.05 eV per atom and volumes by 1.5% on average. Its competing phases and elements may have used any of our builds. Put on one zero, their energies agreed within 0.13 meV per atom in nine of ten, but about one magnetic run in fifty ended in another state."}, "notes": ["The hull is built from a list of measured and predicted phases of these elements, in the same method. Most of those were relaxed by a learned potential and then loosely by DFT, which in a few left the potential's cell as it was.", "In our tests the cohesive energies of 22 transition metals missed by 0.4 eV per atom on average, and a compound carries its elements' errors in proportion.", "The states at the Fermi level are averaged over about 0.1 eV.", "A label such as Ti1 counts that element's sites, in the structure's order.", "The formation energy is relative to ω-Zr (lower in r²SCAN than its usual form), ω-Ti (lower in r²SCAN than its usual form) and bcc Nb.", "Our list of phases has no other structure of this formula, so none was compared."], "caution": "Some of these results are doubtful; see the notes after them.", "values": {"formation_energy_eV_per_atom": 0.097, "energy_above_hull_meV_per_atom": 97, "cohesive_energy_eV_per_atom": 5.14, "band_gap_eV": 0.0, "states_at_fermi_level_per_eV_per_atom": 1.34, "unenhanced_sommerfeld_coefficient_mJ_per_K2_per_mol_of_atoms": 3.16, "density_g_per_cm3": 5.81, "volume_Å3_per_atom": 18.73, "magnetic_order": "antiferromagnetic", "kind_of_order_is_decided_in_this_method": false, "net_moment_μB_per_formula_unit": 0.0, "dimensions_of_bonding": 3, "is_polar": false, "nearest_neighbours_Å": {"Ti–Nb": 2.72, "Zr–Nb": 2.93}, "neighbours": {"Zr": "2 Nb at 2.93 Å, 7 Ti at 2.98 to 3.26 Å and 4 Zr (2 at 3.11 and 2 at 3.40 Å)", "Ti1": "4 Nb (2 at 2.72 and 2 at 2.95 Å), 9 Ti (5 at 2.87 to 2.96 and 4 at 3.40 to 3.58 Å) and 1 Zr at 3.11 Å", "Ti2": "3 Nb (2 at 2.78 and 1 at 3.43 Å), 7 Ti (4 at 2.87 to 2.96 and 3 at 3.40 to 3.49 Å) and 4 Zr (2 at 2.98 and 2 at 3.26 Å)", "Ti3": "1 Nb at 2.83 Å, 9 Ti (7 at 2.87 to 2.99 and 2 at 3.40 Å) and 2 Zr at 3.07 Å", "Nb": "8 Ti (7 at 2.72 to 2.95 and 1 at 3.43 Å), 2 Zr at 2.93 Å and 3 Nb (2 at 3.40 and 1 at 3.45 Å)"}, "lowest_mixture_of_other_formulas": [{"formula": "Ti", "share_of_atoms": 0.6}, {"formula": "Nb", "share_of_atoms": 0.2}, {"formula": "Zr", "share_of_atoms": 0.2}], "energy_above_that_mixture_meV_per_atom": 97}, "structure": {"cell": {"a": 17.353, "b": 3.396, "c": 6.518, "beta": 102.82}, "sites": [["Zr", "4i", 0.1913, 0, 0.3361], ["Ti", "4i", 0.0073, 0, 0.2302], ["Ti", "4i", 0.1983, 0, 0.8405], ["Ti", "4i", 0.4116, 0, 0.4367], ["Nb", "4i", 0.4003, 0, 0.9969]], "relaxed_in": "r²SCAN", "before_relaxation": {"source": "a calculated one from the Alexandria database", "space_group": "C2/m", "cell": {"a": 17.299, "b": 3.39, "c": 6.48, "beta": 101.25}, "sites": [["Zr", "4i", 0.1927, 0, 0.3361], ["Ti", "4i", 0.0103, 0, 0.2385], ["Ti", "4i", 0.1986, 0, 0.8533], ["Ti", "4i", 0.4095, 0, 0.4307], ["Nb", "4i", 0.4026, 0, 0.9983]]}}, "notes_on_the_results": {"notes": ["DFT reaches this structure both by itself and after a learned potential has taken the relaxation's first steps. No distortion of lower symmetry was looked for, except any that an order of spins or orbitals brings, so the crystal may be unstable against one.", "The magnetic order is undecided, since the lowest states are too close to rank with confidence. DFT often gives a metal weak moments that the real one lacks, so this one's may not be real.", "In its magnetic order, a distortion strains the crystal by up to 0.5% and shifts atoms by up to 0.01 Å, which is averaged out in the structure that is given."]}, "run_times": {"relaxation_and_ground_state": ["The learned potential PET-MAD, first guess at the structure, which DFT may not use (10 atoms): 13 s on 4 vCPUs (Intel Xeon).", "r²SCAN single point, 8 runs (10 atoms): from 19 s (200 k-points, light settings) to 47 s (60 k-points, spin-polarised) on 4 vCPUs (Intel Xeon), summing to 3.1 min.", "r²SCAN single point, 55 runs: from 8 s (10 atoms, 200 k-points, spin-polarised, light settings) to 1.9 min (20 atoms, 280 k-points, spin-polarised) on 16 vCPUs, summing to 31 min.", "r²SCAN relaxation, 7 runs: from 10 s (10 atoms, 96 k-points, 7 steps) to 2.0 min (20 atoms, 120 k-points, spin-polarised, 13 steps) on 16 vCPUs, summing to 6.2 min.", "r²SCAN single point (20 atoms, 100 k-points, spin-polarised, light settings): 71 s on 16 vCPUs (AMD EPYC).", "r²SCAN single point with band energies (20 atoms, 280 k-points, bands at 304 k-points, spin-polarised): 4.3 min on 16 vCPUs (Intel Xeon).", "Together these used 12 vCPU-hours."]}}